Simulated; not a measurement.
{"formula": "AgMgF3", "space_group": "Pm-3m", "property": "electric field gradients and quadrupole couplings", "method": {"name": "r²SCAN", "program": "dft", "known_error": "In our tests on 74 crystals, 83 quadrupole couplings of various elements lay typically 10% from the measured ones, and within 25% four times in five, though small ones can be far off."}, "notes": ["The gradients are for atoms at rest. Vzz is the tensor's principal value of largest size.", "The remaining notes are on the crystal's structure and ground state.", "r²SCAN puts Cu's and Ag's filled d levels too high, so such a compound's gap is typically 1 to 2 eV too narrow, and can close."], "values": {"sites": {"Ag": {"Vzz_1e21_V_per_m2": 0.0}, "Mg": {"Vzz_1e21_V_per_m2": 0.0}, "F": {"Vzz_1e21_V_per_m2": 2.17, "asymmetry": 0.0, "Vzz_axis": "along ⟨100⟩ (towards a neighbouring Mg)"}}}, "structure": {"cell": {"a": 3.911}, "sites": [["Ag", "1a", 0, 0, 0], ["Mg", "1b", 0.5, 0.5, 0.5], ["F", "3c", 0, 0.5, 0.5]], "relaxed_in": "r²SCAN", "starting_structure": "a calculated one from the Alexandria database"}, "ground_state": {"method": "r²SCAN", "program": "dft", "energy_above_hull_meV_per_atom": 15, "magnetic_order": "none"}, "notes_on_the_results": {"notes": ["Among the atoms of F, Vzz lies along 3 different directions.", "By Löwdin's projections, F's p orbital along the axis of Vzz holds 1.93 electrons, and the two across it 1.94 each on average. These counts move charge from anions to cations, so they compare only between sites with like neighbours, and to about 0.03 electron. In our tests an imbalance of under 0.2 electron followed the gradient poorly.", "The remaining notes are on the crystal's structure and ground state.", "The crystal lies 15 meV per atom above another structure of this formula, one from the Materials Project in space group R-3c."]}, "run_times": {"this_property": ["r²SCAN single point with electric field gradients (5 atoms, 686 k-points): 3 s on 4 vCPUs (AMD EPYC).", "r²SCAN single point (5 atoms, 686 k-points): 3 s on 4 vCPUs (AMD EPYC).", "Together these used 24 vCPU-seconds."]}}